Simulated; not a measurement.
{"formula": "CuAuSn", "space_group": "I4/mmm", "property": "Mössbauer parameters", "of": {"nucleus": "119Sn"}, "method": {"name": "r²SCAN", "program": "dft", "known_error": "In our tests its isomer shifts missed 27 measured ones by 0.12 mm/s on average, and its splittings were typically a quarter off, and too large for tin(II)."}, "notes": ["The parameters are for atoms at rest. The splitting has the sign of eQVzz, for the excited nucleus's tabulated quadrupole moment Q of −132 mb (Stone, IAEA, INDC(NDS)-0833, 2021).", "The isomer shift is against CaSnO₃ or SnO₂, from the density at the nucleus by a straight line that is fitted to measured shifts. How well it ranks similar crystals hasn't been tested.", "Spin–orbit coupling is left out, which can move the gradients at and beside Au and Sn. In our tests it moved some heavy elements' by next to nothing, and Bi's in Bi₂Se₃ by over half."], "values": {"sites": {"Sn": {"isomer_shift_mm_per_s": 2.08, "quadrupole_splitting_mm_per_s": 0.63, "Vzz_1e21_V_per_m2": -7.59, "asymmetry": 0, "Vzz_axis": "along c (towards a neighbouring Au)"}}}, "structure": {"cell": {"a": 4.101, "c": 12.884}, "sites": [["Cu", "4c", 0, 0.5, 0], ["Au", "4e", 0, 0, 0.1312], ["Sn", "4e", 0, 0, 0.3448]], "relaxed_in": "r²SCAN", "starting_structure": "a calculated one from the Materials Project"}, "ground_state": {"method": "r²SCAN", "program": "dft", "energy_above_hull_meV_per_atom": 24, "magnetic_order": "none"}, "notes_on_the_results": {"notes": ["By Löwdin's projections, Sn's valence shell holds 1.66 s and 2.87 p electrons, of which the p orbital along the axis of Vzz holds 1.02 electrons, and the two across it 0.92 each on average. These counts move charge from anions to cations, so they compare only between sites with like neighbours, and to about 0.03 electron. So small an imbalance says little about the gradient. In a few test crystals an s electron was worth about +3.6 mm/s of shift, and a p electron −0.4."]}, "run_times": {"this_property": ["r²SCAN single point with electric field gradients (6 atoms, 4,000 k-points): 7 s on 16 vCPUs (AMD EPYC).", "r²SCAN single point with electric field gradients (6 atoms, 1,728 k-points): 22 s on 4 vCPUs (Intel Xeon).", "r²SCAN single point (6 atoms, 800 k-points): 16 s on 4 vCPUs (Intel Xeon).", "Together these used 4.4 vCPU-minutes."]}}